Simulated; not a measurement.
{"formula": "BaBe2Si2O7", "space_group": "Pmn2_1", "property": "Seebeck coefficient against doping and temperature", "of": {"carriers": "electrons"}, "method": {"name": "Boltzmann equation at a constant relaxation time, on r²SCAN's bands with spin–orbit coupling", "program": "The DFT code and BoltzTraP2 26.3.1", "known_error": "In our only tests with gaps over 1 eV in r²SCAN, on three oxides and TiCoSb, whose gaps reach 2.2 eV, it fell short of all 14 measured coefficients, typically by a third. Our checks add no k-points between the lines that a note describes, so a value can occasionally be off by several times what they show, above all where many bands cross near an edge, as in a supercell."}, "notes": ["Each mass is that of one parabolic band with as many electrons and the same conductivity or Seebeck coefficient.", "The values without an axis are for grains of all orientations side by side.", "While one sign of carrier conducts, the coefficient depends on how the relaxation time changes with energy, and not on its length. The second set of values has scattering in proportion to the density of states, which in doped crystals missed measurements by more, nearly always falling short, and sometimes had the wrong sign.", "The highest power factor is sought among the dopings of 10¹⁷ to 10²¹ per cm³ that give the coefficient the carriers' own sign, and leave the Fermi level within 0.5 eV of the gap.", "Doping only moves the Fermi level in the static crystal's bands, which is crude at 10²¹ per cm³. Phonon drag and polarons are left out, and whether the crystal can be so doped or so heated isn't calculated.", "The remaining notes are on the crystal's structure and ground state.", "The gap in r²SCAN is typically 20 to 30% too narrow, by our tests."], "values": {"net_doping_per_cm3": [1e+18, 1e+19, 1e+20, 1e+21], "seebeck_coefficient_microvolt_per_K": {"300 K": [-391, -202, -63, null], "600 K": [-482, -286, -116, null], "900 K": [-536, -339, -157, null]}, "seebeck_coefficient_with_scattering_by_density_of_states_microvolt_per_K": {"300 K": [-346, -161, -39, null], "600 K": [-434, -240, -78, null], "900 K": [-484, -288, -110, null]}, "seebeck_coefficient_by_axis_microvolt_per_K": {"a": {"300 K": [-392, null, -63, null], "600 K": [-482, -287, -116, null], "900 K": [-536, -339, -157, null]}, "b": {"300 K": [-391, -202, -62, null], "600 K": [-481, -286, -115, null], "900 K": [-535, -339, -157, null]}, "c": {"300 K": [-391, -202, -62, null], "600 K": [-482, -286, -115, null], "900 K": [-536, -339, -158, null]}}, "conductivity_over_relaxation_time_1e18_per_ohm_m_s": {"300 K": [0.061, 0.61, 5.7, null], "600 K": [0.059, 0.59, 5.6, null], "900 K": [0.057, 0.56, 5.4, null]}, "conductivity_over_relaxation_time_by_axis_1e18_per_ohm_m_s": {"a": {"300 K": [0.064, null, 6.1, null], "600 K": [0.062, 0.62, 6.0, null], "900 K": [0.06, 0.6, 5.7, null]}, "b": {"300 K": [0.059, 0.58, 5.5, null], "600 K": [0.057, 0.56, 5.4, null], "900 K": [0.054, 0.54, 5.1, null]}, "c": {"300 K": [0.06, 0.6, 5.6, null], "600 K": [0.058, 0.58, 5.5, null], "900 K": [0.055, 0.55, 5.3, null]}}, "fermi_level_above_the_conduction_band_bottom_eV": {"300 K": [-0.05, 0.02, 0.16, null], "600 K": [-0.16, -0.03, 0.15, null], "900 K": [-0.29, -0.11, 0.12, null]}, "conductivity_mass_in_electron_masses": {"300 K": [0.46, 0.46, 0.49, null], "600 K": [0.48, 0.48, 0.5, null], "900 K": [0.5, 0.5, 0.52, null]}, "seebeck_mass_in_electron_masses": {"300 K": [0.45, 0.45, 0.46, null], "600 K": [0.46, 0.46, 0.46, null], "900 K": [0.46, 0.46, 0.47, null]}, "highest_power_factor_over_relaxation_time_1e10_W_per_m_K2_s": {"300 K": 2.8, "600 K": 7.6, "900 K": 13}, "doping_at_that_power_factor_per_cm3": {"300 K": 3e+19, "600 K": 7e+19, "900 K": 1e+20}, "seebeck_coefficient_at_that_power_factor_microvolt_per_K": {"300 K": -133, "600 K": -135, "900 K": -139}, "gap_of_these_bands_eV": 6.62}, "structure": {"cell": {"a": 11.648, "b": 4.918, "c": 4.675}, "sites": [["Ba", "2a", 0, 0.2027, 0], ["Be", "4b", 0.2491, 0.8308, 0.007], ["Si", "4b", 0.1285, 0.675, 0.5209], ["O", "2a", 0, 0.7751, 0.4093], ["O", "4b", 0.133, 0.7302, 0.8603], ["O", "4b", 0.1394, 0.3553, 0.4522], ["O", "4b", 0.2231, 0.8663, 0.3579]], "relaxed_in": "r²SCAN", "starting_structure": "a measured one from the Crystallography Open Database"}, "ground_state": {"method": "r²SCAN", "program": "dft", "energy_above_hull_meV_per_atom": 0, "magnetic_order": "none"}, "notes_on_the_results": {"notes": ["The bands have a gap of 6.62 eV, against a gap of 6.62 eV without spin–orbit coupling.", "Within 0.3 eV of their bottom, the conduction bands have minima at Γ (one valley).", "The sums count the calculated bands' states within 1.2 eV of the band edges, with BoltzTraP2's limit on the Fermi function's argument (fd._FD_XMAX) set to 60. For the second set, our script finds the mean squared velocity at each energy in bins of 0.005 meV, on up to eight randomly shifted k-meshes.", "BoltzTraP2 interpolated the bands from 303 k-points that symmetry leaves distinct, and misses further points near the edges by about 1 meV. The crystal's lattice planes lie up to 11.6 Å apart, so each k-point near a band edge was put on a line of 12 across the zone, at right angles to those planes. As a check, the sums were repeated with lines of half as many, and with a Fourier series that is smoother from one line to the next, each time with other random shifts. That changes the given tables of Seebeck coefficients and conductivities by 5% or less, with a coefficient's size taken as at least 86 μV/K and at most 500. Any that it changes by over 5%, or doesn't give, is null, as is an axis's coefficient wherever its conductivity is. So is any mass or power factor that rests on one, or itself changes by over 10%, or whose best doping isn't settled.", "A Seebeck coefficient is also null where the Fermi level would lie over 0.5 eV beyond the gap, which wasn't calculated."]}, "run_times": {"this_property": ["r²SCAN+SOC single point with band energies, 3 runs (24 atoms, 32 k-points): from 25 s (bands at 27 k-points) to 60 s (bands at 88 k-points) on 16 vCPUs (AMD EPYC), summing to 2.0 min.", "r²SCAN+SOC single point with band energies (24 atoms, 32 k-points, bands at 194 k-points): 4.9 min on 16 vCPUs (Intel Xeon).", "BoltzTraP2, band interpolation and Boltzmann transport, 3 runs (24 atoms, 40 bands): from 68 s (303 irreducible k-points) to 72 s (199 irreducible k-points) on 4 vCPUs (AMD EPYC), summing to 3.5 min.", "BoltzTraP2, band interpolation and search for valleys (24 atoms, 40 bands, 115 irreducible k-points): 3 s on 4 vCPUs (AMD EPYC).", "Together these used 2.1 vCPU-hours."]}}